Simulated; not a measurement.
{"formula": "BaPd(IO3)4", "space_group": "P1", "property": "relaxed structure and ground state", "method": {"name": "r²SCAN", "program": "dft", "spin_orbit_shift_from": {"band gap": "r²SCAN+SOC", "formation energy": "r²SCAN+SOC"}, "in_general": "The crystal is relaxed with density functional theory in a plane-wave PAW code, using r²SCAN, a meta-GGA functional, with spin. DFT starts from a learned potential's guess (PET-MAD or PET-OMat) where that lies near the starting structure, and from the starting structure too where the guess goes far. A few collinear magnetic orders are tried wherever a moment survives, and the relaxation keeps the starting symmetry unless such an order lowers it. All this is at 0 K, for perfectly ordered crystals, without zero-point energy, spin–orbit coupling, a Hubbard U or long-range dispersion forces."}, "values": {"volume_Å3_per_atom": 16.9, "density_g_per_cm3": 5.15, "formation_energy_eV_per_atom": -0.727, "cohesive_energy_eV_per_atom": 3.24, "band_gap_eV": 2.35, "least_direct_gap_eV": 2.41, "formation_energy_with_spin_orbit_eV_per_atom": -0.714, "band_gap_with_spin_orbit_eV": 2.29, "magnetic_order": "none"}, "structure": {"cell": {"a": 5.835, "b": 7.374, "c": 8.109, "alpha": 105.35, "beta": 94.36, "gamma": 112.66}, "sites": [["Ba", "1a", 0.0008, 0.0003, 0.0003], ["Pd", "1a", 0.2191, 0.9977, 0.4747], ["I", "1a", 0.3011, 0.6928, 0.6898], ["I", "1a", 0.3075, 0.6432, 0.1739], ["I", "1a", 0.6111, 0.3441, 0.848], ["I", "1a", 0.6823, 0.308, 0.3425], ["O", "1a", 0.0326, 0.3955, 0.0943], ["O", "1a", 0.0801, 0.7809, 0.5928], ["O", "1a", 0.111, 0.7894, 0.2356], ["O", "1a", 0.1692, 0.697, 0.8862], ["O", "1a", 0.2919, 0.2109, 0.7066], ["O", "1a", 0.3401, 0.2131, 0.3528], ["O", "1a", 0.424, 0.6436, 0.3865], ["O", "1a", 0.483, 0.3109, 0.0417], ["O", "1a", 0.5765, 0.9396, 0.774], ["O", "1a", 0.6306, 0.6018, 0.8781], ["O", "1a", 0.688, 0.0639, 0.2283], ["O", "1a", 0.8121, 0.3393, 0.5637]], "relaxed_in": "r²SCAN", "starting_structure": "a measured one from the Crystallography Open Database", "before_relaxation": {"space_group": "P1", "cell": {"a": 5.753, "b": 7.33, "c": 8.119, "alpha": 105.49, "beta": 94.39, "gamma": 112.42}, "sites": [["Ba", "1a", 0, 0, 0], ["Pd", "1a", 0.2128, 0.9973, 0.4757], ["I", "1a", 0.2985, 0.6913, 0.6889], ["I", "1a", 0.3077, 0.6441, 0.1756], ["I", "1a", 0.6072, 0.3428, 0.8489], ["I", "1a", 0.6821, 0.307, 0.3455], ["O", "1a", 0.0314, 0.3975, 0.0949], ["O", "1a", 0.0744, 0.7745, 0.5884], ["O", "1a", 0.1074, 0.7906, 0.2329], ["O", "1a", 0.1694, 0.6942, 0.8845], ["O", "1a", 0.2884, 0.212, 0.7066], ["O", "1a", 0.3424, 0.2166, 0.3568], ["O", "1a", 0.4244, 0.6466, 0.3865], ["O", "1a", 0.4844, 0.3097, 0.0453], ["O", "1a", 0.5784, 0.938, 0.7711], ["O", "1a", 0.6264, 0.6029, 0.8772], ["O", "1a", 0.6944, 0.0628, 0.227], ["O", "1a", 0.8134, 0.3406, 0.5641]]}}, "measured": ["Measured at an unlisted temperature: a = 5.753 Å, b = 7.330 Å, c = 8.119 Å, α = 105.49°, β = 94.39° and γ = 112.42° (Sun et al., Inorganic Chemistry, 2010; COD 4316840). The relaxed volume is 1.8% larger. In the measured cell, the relaxed fractional coordinates put every atom within 0.05 Å of its measured place."], "notes_on_the_results": {"notes": ["Relaxed BaPd(IO₃)₄: space group P1, 18 atoms in the primitive cell, 16.90 Å³ per atom, 5.15 g/cm³", "Neighbours: Ba has 10 O (8 at 2.74 to 2.99 and 2 at 3.39 to 3.42 Å) [2 more O at 4.06 to 4.08 Å]. Pd has 4 O (2 at 2.00, 1 at 2.01 and 1 at 2.02 Å) [PdO₄ square, angles 86 to 94°]. I1, I2, I3 and I4 have 3 O at 1.80 to 1.87 Å [IO₃ trigonal pyramid]. O1, O4, O8, O9, O10 and O11 have 1 I at 1.81 to 1.82 Å and 1 Ba at 2.74 to 2.79 Å. O2 and O5 have 1 I at 1.85 to 1.86 Å, 1 Pd at 2.00 to 2.01 Å (I–O–Pd 119 to 122°) and 1 Ba at 3.39 to 3.42 Å. O3 and O6 have 1 I at 1.86 to 1.87 Å, 1 Pd at 2.00 to 2.02 Å (I–O–Pd 115 to 117°) and 1 Ba at 2.94 to 2.99 Å. O7 and O12 have 1 I at 1.80 to 1.81 Å. The shortest Ba–Pd distance is 3.97 Å.", "Formation energy: −0.727 eV per atom, from bcc Ba (space group Im-3m), fcc Pd (space group Fm-3m, ferromagnetic in r²SCAN, unlike the real metal; the moments lower it by about 10 meV per atom), solid I₂ (space group Cmce) and O₂ molecules.", "Magnetism: no moments survive from a start with parallel spins.", "Band gap (r²SCAN): 2.35 eV, indirect, from the zone-boundary point k = (0, 0, 0.5) to the zone-boundary point k = (0.5, 0, −0.5). The least direct gap is 2.41 eV, at a point near k = (−0.42, 0.05, 0.45). Here k is in the reciprocal axes of the conventional cell.", "Band gap in r²SCAN, with spin–orbit coupling: 2.29 eV, against 2.35 eV without it. With it the least direct gap is 2.34 eV.", "In r²SCAN the coupling raises the formation energy by 0.013 eV per atom, to −0.714."]}, "run_times": {"this_calculation": ["r²SCAN single point, 2 runs (18 atoms): 10 s (36 k-points, spin-polarised) and 17 s (140 k-points) on 16 vCPUs (AMD EPYC).", "r²SCAN single point (18 atoms, 24 k-points): 17 s on 4 vCPUs (Intel Xeon).", "r²SCAN relaxation (18 atoms, 36 k-points, 8 steps): 14 s on 16 vCPUs (AMD EPYC).", "r²SCAN single point with band energies, 3 runs (18 atoms, 36 k-points): from 9 s (bands at 30 k-points) to 17 s (bands at 45 k-points) on 16 vCPUs, summing to 41 s.", "r²SCAN+SOC single point with band energies (18 atoms, 24 k-points, bands at 15 k-points): 33 s on 16 vCPUs (Intel Xeon).", "Together these used 32 vCPU-minutes."]}}